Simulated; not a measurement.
{"formula": "La4Sb2N", "space_group": "I4/mmm", "property": "electric field gradients and quadrupole couplings", "method": {"name": "r²SCAN+rVV10", "program": "dft", "known_error": "In our tests on 74 crystals, none a known magnet or with a U, 83 quadrupole couplings lay typically 10% from the measured ones, but small ones can be far off, and in four salts with nearly degenerate d orbitals Fe's Mössbauer splittings were mostly 1.6 to 3 times too large."}, "notes": ["The gradients are for atoms at rest. Vzz is the tensor's principal value of largest size. A coupling is the size of eQVzz/h, for the isotope's tabulated quadrupole moment Q (Stone, IAEA, INDC(NDS)-0833, 2021). A site's number counts its element's sites in the structure's order.", "Spin–orbit coupling is left out, which can move the gradients at and beside Sb. In our tests it moved some heavy elements' by next to nothing, and Bi's in Bi₂Se₃ by over half.", "The gradients are those of the magnetic state, whose order, uneven filling of the orbitals or slight distortion can give a site a gradient or an asymmetry that the structure's symmetry forbids. Where it makes a site's atoms differ, the largest is given. An NQR line leaves out the hyperfine field of that order, which would split it."], "caution": "Some of these results are doubtful; see the notes after them.", "values": {"sites": {"La1": {"Vzz_1e21_V_per_m2": -35.0, "asymmetry": 0.3, "isotope": "139La", "quadrupole_coupling_size_MHz": 174, "highest_NQR_line_MHz": 37.0}, "La2": {"Vzz_1e21_V_per_m2": -8.66, "asymmetry": 0.0, "isotope": "139La", "quadrupole_coupling_size_MHz": 43.1, "highest_NQR_line_MHz": 9.24}, "Sb": {"Vzz_1e21_V_per_m2": -5.36, "asymmetry": 0.0, "Vzz_axis": "along c (towards a neighbouring La)", "isotope": "121Sb", "quadrupole_coupling_size_MHz": 70.4, "highest_NQR_line_MHz": 21.1}, "N": {"Vzz_1e21_V_per_m2": 4.89, "asymmetry": 0.0, "isotope": "14N", "quadrupole_coupling_size_MHz": 2.42, "highest_NQR_line_MHz": 1.81}}}, "structure": {"cell": {"a": 4.899, "c": 17.076}, "sites": [["La", "4c", 0, 0.5, 0], ["La", "4e", 0, 0, 0.1666], ["Sb", "4e", 0, 0, 0.3588], ["N", "2a", 0, 0, 0]], "relaxed_in": "r²SCAN+rVV10", "starting_structure": "a calculated one from the Alexandria database"}, "ground_state": {"method": "r²SCAN+rVV10", "program": "dft", "energy_above_hull_meV_per_atom": 64, "magnetic_order": "ferromagnetic", "kind_of_order_is_decided_in_this_method": false}, "notes_on_the_results": {"notes": ["By Löwdin's projections, Sb's p orbital along the axis of Vzz holds 1.30 electrons, and the two across it 1.28 each on average. These counts move charge from anions to cations, so they compare only between sites with like neighbours, and to about 0.03 electron. In our tests an imbalance of under 0.2 electron followed the gradient poorly.", "At La1, La2 and N, a coarser mesh of k-points may change the gradient by up to a quarter, or by 0.04 × 10²¹ V/m² where it is small.", "The remaining notes are on the crystal's structure and ground state.", "DFT often gives a metal weak moments that the real one lacks, so this one's may not be real."]}, "run_times": {"this_property": ["r²SCAN+rVV10 single point with electric field gradients, 2 runs (7 atoms, spin-polarised): 27 s (972 k-points) and 52 s (1,944 k-points) on 16 vCPUs (AMD EPYC).", "r²SCAN+rVV10 single point (7 atoms, 392 k-points, spin-polarised): 60 s on 4 vCPUs (AMD EPYC).", "Together these used 25 vCPU-minutes."]}}